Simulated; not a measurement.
{"formula": "Na2CaZrSi2O7F2", "space_group": "P2_1/c", "property": "point defect", "of": {"defect": "Li on Ca's site"}, "method": {"name": "DD-RSH-CAM supercell at one k-point, with the atoms held where r²SCAN left them after a search in PBEsol, and corrected for its size", "program": "VASP 6.6.1, with our DFT code for the band gap and the permittivities, and pydefect 0.10.1 for the correction", "known_error": "Four deep acceptors' levels were 0.4 to 1.2 eV deeper than measured."}, "notes": ["Charges from +1 to −1 were calculated, in a supercell of 120 atoms whose images lie 12.4 Å apart. There, at one mean-value k-point, away from Γ, VASP relaxed nine defect structures with PBEsol, and then, with r²SCAN, the best at each charge that the defect held. A relaxation stops, often at its first step in the second functional, once it is predicted to gain under 4 meV more in the first or 8 meV in the second, and that gain is counted. One that runs out of steps may have up to 50 meV left. The size correction (after Kumagai and Oba) uses a static permittivity of 7.4 to 13.1 by axis.", "VASP then ran DD-RSH-CAM on three of the defect's structures and on the perfect cell, with the atoms held. Those are the states that were stable in r²SCAN or might become so, and the hybrid hasn't tested any other charge. The valence-band top is the perfect cell's highest level, moved by r²SCAN's step from its k-point to the true top, and the gap of 9.5 eV is DD-RSH-CAM's by our DFT code. DD-RSH-CAM's share of exact exchange falls from 100% at short range to 37% at long range, which is the inverse of the crystal's electronic permittivity, and is half way between at 0.4 Å. Where a band edge is made of d levels whose shell isn't full, DD-RSH-CAM's gap can be far too wide: by 1 to 3 eV in the monoxides from MnO to NiO (Liu et al., 2020, J. Phys.: Condens. Matter 32, 015502). In our tests it is 0.7 eV too wide in TiO₂, whose shell is empty, and in LiCoO₂, whose cobalt has no moment, it is 6.5 eV where HSE06 gives 4.2.", "Only the nearest neighbours are listed, so longer bonds may be left out.", "The remaining notes are on the crystal's structure and ground state.", "The gap in r²SCAN is typically 20 to 30% too narrow, by our tests."], "caution": "Some of these results are doubtful; see the notes after them.", "structure": {"cell": {"a": 7.276, "b": 10.495, "c": 10.018, "beta": 89.93}, "sites": [["Na", "4e", 0.1139, 0.0743, 0.1182], ["Na", "4e", 0.3721, 0.5648, 0.3781], ["Ca", "4e", 0.1278, 0.7017, 0.1076], ["Zr", "4e", 0.3735, 0.197, 0.3892], ["Si", "4e", 0.097, 0.1193, 0.6697], ["Si", "4e", 0.3457, 0.6203, 0.8345], ["O", "4e", 0.1253, 0.6507, 0.8382], ["O", "4e", 0.1343, 0.5194, 0.226], ["O", "4e", 0.1625, 0.143, 0.5156], ["O", "4e", 0.1666, 0.2363, 0.7648], ["O", "4e", 0.381, 0.0245, 0.2861], ["O", "4e", 0.4126, 0.6464, 0.9859], ["O", "4e", 0.4221, 0.7285, 0.7333], ["F", "4e", 0.1331, 0.611, 0.5168], ["F", "4e", 0.3742, 0.1267, 0.9879]], "relaxed_in": "r²SCAN", "starting_structure": "a measured one from the Crystallography Open Database"}, "values": {"host_band_gap_eV": 9.47, "stable_charges": [0, -1], "further_charges_may_be_stable": true, "transition_levels": [{"charges": "0/-1", "above_valence_band_eV": 3.22, "below_conduction_band_eV": 6.26}]}, "ground_state": {"method": "r²SCAN", "program": "our DFT code", "energy_above_hull_meV_per_atom": 0, "magnetic_order": "none"}, "notes_on_the_results": {"notes": ["As the Fermi level rises through the gap, the defect's charge goes from 0 to −1. (0/−1) lies 3.22 eV above the valence-band top and 6.26 eV below the conduction-band bottom. No positive state was found to be stable in the gap (but no starting structure put a second hole into the first one's distortion).", "Counting from the valence-band top, the study from r²SCAN's energies, in HSE06's gap of 6.7 eV, has (0/−1) at 2.08 eV. That puts (0/−1) 4.65 eV below HSE06's conduction-band bottom. That study's energy at a charge of 0 isn't plain r²SCAN's, whose self-interaction tends to spread a carrier. The trapped hole's energy is taken from its orbital, as calculated in the same structure without that carrier.", "At a charge of −1, it has 1 F at 1.93 Å and 3 O at 2.04 to 2.45 Å, where Ca had 1 F at 2.17 Å and 5 O at 2.25 to 2.59 Å (of which 2 O are now 3.07 Å away), and lies 0.3 Å off the site. At a charge of 0, with one unpaired electron and 90% of the atoms' spin on one O, it has 1 F at 1.80 Å and 3 O at 2.06 to 2.45 Å, where Ca had 1 F at 2.17 Å and 5 O at 2.25 to 2.59 Å (of which 2 O are now 3.26 to 3.36 Å away), and lies 0.7 Å off the site.", "At a charge of 0, DD-RSH-CAM leaves a force of 1.2 eV/Å, net of any in the perfect cell, on an atom, so that state might gain up to some tenths of an eV by relaxing. With self-interaction taken out, the study in r²SCAN traps a hole 2.08 eV from the valence-band top, at a charge of 0. Methods can differ by half an eV or more on such a carrier, even on one structure."]}, "run_times": {"this_property": ["Our DFT code, r²SCAN DFPT permittivity and Born charges with their ground state (60 atoms, 16 k-points, further k-points of its own for the field's response): 95 s on 16 vCPUs (Intel Xeon).", "Our DFT code, RPA@r²SCAN dielectric matrix at one q-point with its ground state (60 atoms, 2 k-points, 3,192 empty bands, 100 eV screening cutoff): 17 min on 16 vCPUs (Intel Xeon).", "Our DFT code, DD-RSH-CAM single point (60 atoms, 12 k-points): 4.0 min on 32 vCPUs (Intel Xeon).", "Our DFT code, DD-RSH-CAM's screened stand-in single point with band energies (60 atoms, 12 k-points, bands at 3 k-points): 7.0 min on 32 vCPUs (Intel Xeon).", "Our DFT code, r²SCAN single point (60 atoms, 16 k-points): 8 s on 16 vCPUs (AMD EPYC).", "Our DFT code, HSE06 single point with band energies (60 atoms, 12 k-points, bands at 3 k-points): 5.2 min on 32 vCPUs (Intel Xeon).", "Our DFT code, r²SCAN single point with band energies (60 atoms, 36 k-points, bands at 4 k-points): 39 s on 16 vCPUs (Intel Xeon).", "Our DFT code, r²SCAN DFPT Γ-point phonons, permittivity and Born charges with their ground state (60 atoms, 16 k-points, further k-points of its own for the field's response): 7.2 min on 16 vCPUs (Intel Xeon).", "pydefect, finite-size charge corrections, 21 runs: 2 to 4 s each on 4 vCPUs, summing to 51 s.", "Its runs, timed or not, include those on the perfect crystal, and the semilocal search for the defect's structures."]}}